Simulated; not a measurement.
{"formula": "EuAg2SiS4", "space_group": "I222", "property": "magnetic ordering temperature, exchange couplings and magnons", "method": {"name": "r²SCAN+U (U = 5.4 eV on Eu) linear response, with a classical Monte Carlo", "program": "The DFT code and UppASD 6.0.2", "known_error": "It gave 0.5 to 2.9 times the measured one, and came within a quarter for none."}, "notes": ["These values belong to the calculated collinear order, which may well not be the real one, and another order would have others.", "The spins are turned slightly, with all the electrons free to relax, and the energy is mapped on E = −Σ J e·e over pairs of unit vectors, so a positive J favours parallel spins.", "The model leaves out anisotropy, which can hold a collinear order against a small gain.", "The Curie–Weiss temperature is much rougher than an ordering temperature, and can have the wrong sign where couplings compete.", "A coupling's neighbours are the number of such pairs that an atom of its first site has, on average.", "With the same couplings, quantum spins S would have mean-field and Curie–Weiss temperatures (S + 1)/S times as large as these classical ones.", "The model leaves out the spins' dipolar energy, which matters where they order at a few kelvin.", "With a U the couplings and magnons may still be too strong. Classical spins order too low, which can hide that in the temperature.", "The remaining notes are on the crystal's structure and ground state.", "r²SCAN can make the volume of a compound of divalent Eu 5% too small.", "r²SCAN puts europium's filled 4f states too high, so the real gap may be much wider than r²SCAN's.", "r²SCAN can choose the wrong magnetic order, or give one to a crystal that really has none."], "caution": "Some of these results are doubtful; see the notes after them.", "values": {"curie_temperature_K": null, "mean_field_temperature_K": null, "curie_weiss_temperature_K": -3.1, "model_keeps_the_order": false, "magnon_bandwidth_meV": null, "mean_spins_with_what_they_induce_μB": {"Eu": 7.0}, "chief_couplings": [{"pair": "Eu–Eu", "distance_Å": 6.09, "neighbours": 8, "J_meV": -0.1}, {"pair": "Eu–Eu", "distance_Å": 9.61, "neighbours": 4, "J_meV": -0.02}]}, "structure": {"cell": {"a": 6.78, "b": 6.811, "c": 7.491}, "sites": [["Ag", "4i", 0, 0, 0.2958], ["Eu", "2b", 0.5, 0, 0], ["Si", "2d", 0, 0.5, 0], ["S", "8k", 0.1823, 0.3159, 0.1604]], "relaxed_in": "r²SCAN", "starting_structure": "a calculated one from the Open Quantum Materials Database"}, "ground_state": {"method": "r²SCAN", "program": "dft", "energy_above_hull_meV_per_atom": 0, "magnetic_order": "ferromagnetic", "kind_of_order_is_decided_in_this_method": false}, "notes_on_the_results": {"notes": ["Europium's couplings are weak, so they can be sensitive to the PAW data, to the U, and to the orbitals on which that acts, which here are orthogonalised pseudo-atomic ones.", "In this calculation it is an insulator.", "All of one atom's couplings add up to: Eu −0.81 meV. The model fades them out between 7 and 14 Å, and each sum is of the faded ones, though the chief couplings are given whole.", "Cooled in UppASD, the model ends in another collinear order, 0.76 meV per spin below this order. In that state the Eu–Eu pairs at 6.09 Å that are parallel in this order have a mean cosine of −1.00, and the Eu–Eu pairs at 11.40 Å that are parallel in this order have a mean cosine of −1.00.", "In a classical Monte Carlo (UppASD) the cooled state orders at 2.1 K, against 2.8 K in mean field. Since that state isn't the collinear order that was calculated, neither of its temperatures is given as a value. Couplings from small turns may not hold so far from the calculated order, so they suggest only that turning some spins would lower it.", "The response is on a k-mesh of 108 points, with a smearing of 0.05 eV.", "The remaining notes are on the crystal's structure and ground state.", "The magnetic order is undecided, since the lowest states are too close to rank with confidence."]}, "run_times": {"this_property": ["r²SCAN+U single point (8 atoms, 96 k-points, spin-polarised, light settings): 17 s on 4 vCPUs (Intel Xeon).", "r²SCAN+U single point with exchange couplings (8 atoms, 108 k-points, spin-polarised): 8.2 min on 4 vCPUs (Intel Xeon).", "UppASD, classical Heisenberg Monte Carlo temperature scan with the model's ground state (1 spin and 31 couplings per cell, supercells of some thousands of spins): 1.8 min on 2 vCPUs (AMD EPYC).", "Together these used 38 vCPU-minutes."]}}